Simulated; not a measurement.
{"formula": "Ba2Zn2(PO4)2(TeO3)", "space_group": "P2_1/c", "property": "electronic permittivity and Born charges", "method": {"name": "HSE06 perturbation theory, with the ions held, on the structure from r²SCAN", "program": "dft", "known_error": "In our tests of HSE06 on 19 crystals without moments, the electronic permittivity was typically 2% from the measured one, and at worst 35% too low."}, "notes": ["The indices and the reflectance, at normal incidence, hold well below the gap and above the vibrations, and the polarisability is by Clausius and Mossotti's relation. A single permittivity is a mean over directions, and the single index and the reflectance follow from the mean electronic permittivity. The principal indices are listed lowest first, and the birefringence is their spread.", "Tensors have x along a and y in the plane of a and b, and a Born tensor is that of the atom at its site's listed position, with a row for each direction of the field. An element's sites are numbered in the structure's order.", "The structure's stability wasn't tested in HSE06.", "The values leave out spin–orbit coupling.", "The remaining notes are on the crystal's structure and ground state.", "The gap in r²SCAN is typically 20 to 30% too narrow, by our tests."], "values": {"electronic_permittivity": 2.95, "refractive_index": 1.72, "principal_refractive_indices": [1.693, 1.725, 1.73], "birefringence": 0.037, "reflectance_below_the_gap": 0.07, "electronic_polarisability_Å3_per_formula_unit": 25.1, "electronic_permittivity_tensor": [[2.9, 0, -0.05], [0, 2.99, 0], [-0.05, 0, 2.94]], "born_charges_e": [{"site": "Ba1", "mean": 2.76, "tensor": [[2.65, 0.13, -0.06], [0.06, 2.91, 0.03], [-0.1, 0, 2.7]]}, {"site": "Ba2", "mean": 2.79, "tensor": [[2.88, 0.04, -0.07], [0.13, 2.59, -0.01], [-0.11, 0.09, 2.88]]}, {"site": "Zn1", "mean": 2.13, "tensor": [[2.38, 0.08, -0.07], [-0.1, 1.9, -0.14], [-0.2, -0.05, 2.12]]}, {"site": "Zn2", "mean": 2.19, "tensor": [[2.02, 0.01, -0.02], [-0.06, 2.4, 0.39], [-0.1, -0.01, 2.14]]}, {"site": "P1", "mean": 3.34, "tensor": [[3.27, 0.16, 0.15], [0.14, 3.25, -0.08], [-0.04, -0.15, 3.51]]}, {"site": "P2", "mean": 3.47, "tensor": [[3.39, 0.1, -0.04], [-0.23, 3.64, -0.07], [0.13, -0.18, 3.38]]}, {"site": "Te", "mean": 2.97, "tensor": [[2.45, 0.11, -0.41], [0.07, 3.5, 0.38], [-0.2, 0.37, 2.96]]}, {"site": "O1", "mean": -1.87, "tensor": [[-2.06, -0.56, -0.24], [-0.52, -2.12, 0.04], [-0.19, 0.12, -1.44]]}, {"site": "O2", "mean": -1.78, "tensor": [[-1.81, 0.27, -0.15], [0.29, -1.89, 0.17], [-0.15, 0.16, -1.65]]}, {"site": "O3", "mean": -1.51, "tensor": [[-1.32, 0.03, -0.02], [0.42, -1.95, 0.65], [-0.18, 0.46, -1.25]]}, {"site": "O4", "mean": -1.88, "tensor": [[-1.86, -0.6, 0.11], [-0.57, -2.24, 0.07], [0.21, 0.13, -1.54]]}, {"site": "O5", "mean": -1.82, "tensor": [[-1.43, -0.02, 0.11], [-0.21, -2.47, -0.52], [-0.03, -0.56, -1.56]]}, {"site": "O6", "mean": -1.69, "tensor": [[-2.0, -0.17, 0.42], [-0.28, -1.24, 0.37], [0.85, 0.52, -1.83]]}, {"site": "O7", "mean": -1.79, "tensor": [[-1.24, -0.2, -0.1], [0.25, -2.25, 0.68], [-0.36, 0.67, -1.9]]}, {"site": "O8", "mean": -1.81, "tensor": [[-1.24, -0.04, 0.03], [-0.03, -1.53, 0.21], [0.06, 0.18, -2.64]]}, {"site": "O9", "mean": -1.8, "tensor": [[-2.23, 0.06, 0.58], [0.02, -1.38, 0.12], [0.64, 0.05, -1.79]]}, {"site": "O10", "mean": -1.84, "tensor": [[-1.64, 0.04, -0.52], [0, -1.43, -0.09], [-0.51, -0.12, -2.44]]}, {"site": "O11", "mean": -1.85, "tensor": [[-2.22, 0.32, 0.32], [0.35, -1.68, 0.1], [0.27, 0.14, -1.66]]}]}, "structure": {"cell": {"a": 7.031, "b": 16.15, "c": 9.805, "beta": 106.03}, "sites": [["Ba", "4e", 0.2231, 0.2398, 0.3865], ["Ba", "4e", 0.241, 0.5943, 0.9637], ["Zn", "4e", 0.0689, 0.5438, 0.3002], ["Zn", "4e", 0.3173, 0.6441, 0.5809], ["P", "4e", 0.274, 0.1013, 0.6641], ["P", "4e", 0.2956, 0.7139, 0.2733], ["Te", "4e", 0.3329, 0.0556, 0.1125], ["O", "4e", 0.1195, 0.6529, 0.2248], ["O", "4e", 0.1272, 0.1738, 0.626], ["O", "4e", 0.1436, 0.1321, 0.0326], ["O", "4e", 0.1516, 0.0197, 0.6557], ["O", "4e", 0.2125, 0.6995, 0.7175], ["O", "4e", 0.2123, 0.0189, 0.2514], ["O", "4e", 0.2396, 0.5379, 0.4895], ["O", "4e", 0.3674, 0.7193, 0.4368], ["O", "4e", 0.3951, 0.0944, 0.5572], ["O", "4e", 0.4051, 0.1124, 0.8186], ["O", "4e", 0.4609, 0.6872, 0.2094]], "relaxed_in": "r²SCAN", "starting_structure": "a measured one from the Crystallography Open Database"}, "ground_state": {"method": "r²SCAN", "program": "dft", "energy_above_hull_meV_per_atom": 0, "magnetic_order": "none"}, "run_times": {"this_property": ["HSE06 single point (72 atoms, 4 k-points): 1.9 min on 16 vCPUs (Intel Xeon).", "HSE06 DFPT permittivity and Born charges with their ground state (72 atoms, 4 k-points, further k-points of its own for the field's response): 5.1 min on 32 vCPUs (Intel Xeon).", "Together these used 3.2 vCPU-hours."]}}